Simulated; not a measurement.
{"series": "dissociative adsorption, as the crystal changes (reaction: BH₃(g) → BH₂* + H*; face: (001)-2×1; cover of the other sites: none; site: the two atoms of one dimer; strain: strained by −1.5% in its plane)", "what_changes": "the crystal", "about": "These values are gathered from the members' own records, and the series may have further members that aren't given here. A pair of members is compared in the methods that have both. The methods disagree on it if two put it in opposite orders, each by more than any stated margin, and it's otherwise too close to tell if one is within that margin. Signs are counted likewise. A percentage is null where the mean size is within the margin. Agreement between methods doesn't show that they're right.", "quantities": [{"quantity": "the barrier from the lowest earlier minimum on the surface to the saddle, in eV", "methods_and_checks": ["Plane-wave PAW DFT on slabs in the DFT code, with no zero-point terms. A learned potential proposed the structures, r²SCAN+rVV10 converged them, and any other method is a single point on those. This sort of step missed our check against measurements. Against 3 measured activation energies of hydrides' and HCl's sticking on Si(001) and Ge(001), with zero-point terms added and the lowest of our mechanisms for each, r²SCAN+rVV10 was off by 0.33 eV on average (98% of their mean size), and too low in each. On the same structures the error was 0.26 eV (77%) in HSE06-D3(BJ), 0.21 eV (62%) in rev-vdW-DF2, 0.19 eV (57%) in RPBE. An apparent activation energy of sticking is only a rough measure of the saddle's energy from the gas. RPBE has no dispersion term, so can put a state that dispersion binds, as it does a large adsorbed molecule, far too high. The methods' agreement is therefore also counted without it."], "members": [{"member": "Ge, at the two atoms of one dimer (bare Ge and bare Ge)", "note": "Its own record lists a doubt. In its lowest product a fragment is also bonded to a further atom of the surface, and other members may have missed such a form.", "r²SCAN+rVV10": 0.13, "HSE06-D3(BJ)": 0.14, "rev-vdW-DF2": 0.19, "RPBE": 0.2}, {"member": "Si, at the two atoms of one dimer (bare Si and bare Si)", "note": "Its own record lists a doubt. In its lowest product a fragment is also bonded to a further atom of the surface, and other members may have missed such a form.", "r²SCAN+rVV10": 0.08, "HSE06-D3(BJ)": 0.08, "rev-vdW-DF2": 0.07, "RPBE": 0.08}], "agreement": {"margin": 0.03, "all methods but RPBE": {"on_each_member's_sign": {"agree": 2, "disagree": 0}, "on_each_pair's_order": {"agree": 1, "disagree": 0}}, "all methods": {"on_each_member's_sign": {"agree": 2, "disagree": 0}, "on_each_pair's_order": {"agree": 1, "disagree": 0}}, "HSE06-D3(BJ) against r²SCAN+rVV10": {"on_each_member's_sign": {"agree": 2, "disagree": 0}, "on_each_pair's_order": {"agree": 1, "disagree": 0}, "mean_difference": 0.005, "mean_absolute_difference_as_percent_of_the_mean_size": 4.8, "mean_absolute_difference_in_changes_between_members_as_percent_of_their_mean_size": 20.0}, "rev-vdW-DF2 against r²SCAN+rVV10": {"on_each_member's_sign": {"agree": 2, "disagree": 0}, "on_each_pair's_order": {"agree": 1, "disagree": 0}, "mean_difference": 0.025, "mean_absolute_difference_as_percent_of_the_mean_size": 33.3, "mean_absolute_difference_in_changes_between_members_as_percent_of_their_mean_size": 140.0}, "RPBE against r²SCAN+rVV10": {"on_each_member's_sign": {"agree": 2, "disagree": 0}, "on_each_pair's_order": {"agree": 1, "disagree": 0}, "mean_difference": 0.035, "mean_absolute_difference_as_percent_of_the_mean_size": 33.3, "mean_absolute_difference_in_changes_between_members_as_percent_of_their_mean_size": 140.0}}}, {"quantity": "the largest rise on the whole way from the reactants to the products, any desorption included, in eV", "methods_and_checks": ["Plane-wave PAW DFT on slabs in the DFT code, with no zero-point terms. A learned potential proposed the structures, r²SCAN+rVV10 converged them, and any other method is a single point on those. This sort of step missed our check against measurements. Against 3 measured activation energies of hydrides' and HCl's sticking on Si(001) and Ge(001), with zero-point terms added and the lowest of our mechanisms for each, r²SCAN+rVV10 was off by 0.33 eV on average (98% of their mean size), and too low in each. On the same structures the error was 0.26 eV (77%) in HSE06-D3(BJ), 0.21 eV (62%) in rev-vdW-DF2, 0.19 eV (57%) in RPBE. An apparent activation energy of sticking is only a rough measure of the saddle's energy from the gas. RPBE has no dispersion term, so can put a state that dispersion binds, as it does a large adsorbed molecule, far too high. The methods' agreement is therefore also counted without it."], "members": [{"member": "Ge, at the two atoms of one dimer (bare Ge and bare Ge)", "note": "Its own record lists a doubt. In its lowest product a fragment is also bonded to a further atom of the surface, and other members may have missed such a form.", "r²SCAN+rVV10": 0.13, "HSE06-D3(BJ)": 0.14, "rev-vdW-DF2": 0.19, "RPBE": 0.2}, {"member": "Si, at the two atoms of one dimer (bare Si and bare Si)", "note": "Its own record lists a doubt. In its lowest product a fragment is also bonded to a further atom of the surface, and other members may have missed such a form.", "r²SCAN+rVV10": 0.08, "HSE06-D3(BJ)": 0.08, "rev-vdW-DF2": 0.07, "RPBE": 0.08}], "agreement": {"margin": 0.03, "all methods but RPBE": {"on_each_member's_sign": {"agree": 2, "disagree": 0}, "on_each_pair's_order": {"agree": 1, "disagree": 0}}, "all methods": {"on_each_member's_sign": {"agree": 2, "disagree": 0}, "on_each_pair's_order": {"agree": 1, "disagree": 0}}, "HSE06-D3(BJ) against r²SCAN+rVV10": {"on_each_member's_sign": {"agree": 2, "disagree": 0}, "on_each_pair's_order": {"agree": 1, "disagree": 0}, "mean_difference": 0.005, "mean_absolute_difference_as_percent_of_the_mean_size": 4.8, "mean_absolute_difference_in_changes_between_members_as_percent_of_their_mean_size": 20.0}, "rev-vdW-DF2 against r²SCAN+rVV10": {"on_each_member's_sign": {"agree": 2, "disagree": 0}, "on_each_pair's_order": {"agree": 1, "disagree": 0}, "mean_difference": 0.025, "mean_absolute_difference_as_percent_of_the_mean_size": 33.3, "mean_absolute_difference_in_changes_between_members_as_percent_of_their_mean_size": 140.0}, "RPBE against r²SCAN+rVV10": {"on_each_member's_sign": {"agree": 2, "disagree": 0}, "on_each_pair's_order": {"agree": 1, "disagree": 0}, "mean_difference": 0.035, "mean_absolute_difference_as_percent_of_the_mean_size": 33.3, "mean_absolute_difference_in_changes_between_members_as_percent_of_their_mean_size": 140.0}}}, {"quantity": "the saddle's energy from the gas, in eV", "methods_and_checks": ["Plane-wave PAW DFT on slabs in the DFT code, with no zero-point terms. A learned potential proposed the structures, r²SCAN+rVV10 converged them, and any other method is a single point on those. This sort of step missed our check against measurements. Against 3 measured activation energies of hydrides' and HCl's sticking on Si(001) and Ge(001), with zero-point terms added and the lowest of our mechanisms for each, r²SCAN+rVV10 was off by 0.33 eV on average (98% of their mean size), and too low in each. On the same structures the error was 0.26 eV (77%) in HSE06-D3(BJ), 0.21 eV (62%) in rev-vdW-DF2, 0.19 eV (57%) in RPBE. An apparent activation energy of sticking is only a rough measure of the saddle's energy from the gas. RPBE has no dispersion term, so can put a state that dispersion binds, as it does a large adsorbed molecule, far too high. The methods' agreement is therefore also counted without it."], "members": [{"member": "Ge, at the two atoms of one dimer (bare Ge and bare Ge)", "note": "Its own record lists a doubt. In its lowest product a fragment is also bonded to a further atom of the surface, and other members may have missed such a form.", "r²SCAN+rVV10": -1.33, "HSE06-D3(BJ)": -1.29, "rev-vdW-DF2": -0.98, "RPBE": -0.65}, {"member": "Si, at the two atoms of one dimer (bare Si and bare Si)", "note": "Its own record lists a doubt. In its lowest product a fragment is also bonded to a further atom of the surface, and other members may have missed such a form.", "r²SCAN+rVV10": -2.08, "HSE06-D3(BJ)": -2.03, "rev-vdW-DF2": -1.85, "RPBE": -1.51}], "agreement": {"margin": 0.03, "all methods but RPBE": {"on_each_member's_sign": {"agree": 2, "disagree": 0}, "on_each_pair's_order": {"agree": 1, "disagree": 0}}, "all methods": {"on_each_member's_sign": {"agree": 2, "disagree": 0}, "on_each_pair's_order": {"agree": 1, "disagree": 0}}, "HSE06-D3(BJ) against r²SCAN+rVV10": {"on_each_member's_sign": {"agree": 2, "disagree": 0}, "on_each_pair's_order": {"agree": 1, "disagree": 0}, "mean_difference": 0.045, "mean_absolute_difference_as_percent_of_the_mean_size": 2.6, "mean_absolute_difference_in_changes_between_members_as_percent_of_their_mean_size": 1.3}, "rev-vdW-DF2 against r²SCAN+rVV10": {"on_each_member's_sign": {"agree": 2, "disagree": 0}, "on_each_pair's_order": {"agree": 1, "disagree": 0}, "mean_difference": 0.29, "mean_absolute_difference_as_percent_of_the_mean_size": 17.0, "mean_absolute_difference_in_changes_between_members_as_percent_of_their_mean_size": 16.0}, "RPBE against r²SCAN+rVV10": {"on_each_member's_sign": {"agree": 2, "disagree": 0}, "on_each_pair's_order": {"agree": 1, "disagree": 0}, "mean_difference": 0.625, "mean_absolute_difference_as_percent_of_the_mean_size": 36.7, "mean_absolute_difference_in_changes_between_members_as_percent_of_their_mean_size": 14.7}}}, {"quantity": "the adsorption energy, in eV", "methods_and_checks": ["Plane-wave PAW DFT on slabs in the DFT code, with no zero-point terms. A learned potential proposed the structures, r²SCAN+rVV10 converged them, and any other method is a single point on those. This sort of step missed our check against measurements. Against 3 measured activation energies of hydrides' and HCl's sticking on Si(001) and Ge(001), with zero-point terms added and the lowest of our mechanisms for each, r²SCAN+rVV10 was off by 0.33 eV on average (98% of their mean size), and too low in each. On the same structures the error was 0.26 eV (77%) in HSE06-D3(BJ), 0.21 eV (62%) in rev-vdW-DF2, 0.19 eV (57%) in RPBE. An apparent activation energy of sticking is only a rough measure of the saddle's energy from the gas. RPBE has no dispersion term, so can put a state that dispersion binds, as it does a large adsorbed molecule, far too high. The methods' agreement is therefore also counted without it."], "members": [{"member": "Ge, at the two atoms of one dimer (bare Ge and bare Ge)", "note": "Its own record lists a doubt. In its lowest product a fragment is also bonded to a further atom of the surface, and other members may have missed such a form.", "r²SCAN+rVV10": -1.46, "HSE06-D3(BJ)": -1.43, "rev-vdW-DF2": -1.17, "RPBE": -0.85}, {"member": "Si, at the two atoms of one dimer (bare Si and bare Si)", "note": "Its own record lists a doubt. In its lowest product a fragment is also bonded to a further atom of the surface, and other members may have missed such a form.", "r²SCAN+rVV10": -2.15, "HSE06-D3(BJ)": -2.1, "rev-vdW-DF2": -1.92, "RPBE": -1.6}], "agreement": {"margin": 0.03, "all methods but RPBE": {"on_each_member's_sign": {"agree": 2, "disagree": 0}, "on_each_pair's_order": {"agree": 1, "disagree": 0}}, "all methods": {"on_each_member's_sign": {"agree": 2, "disagree": 0}, "on_each_pair's_order": {"agree": 1, "disagree": 0}}, "HSE06-D3(BJ) against r²SCAN+rVV10": {"on_each_member's_sign": {"agree": 2, "disagree": 0}, "on_each_pair's_order": {"agree": 1, "disagree": 0}, "mean_difference": 0.04, "mean_absolute_difference_as_percent_of_the_mean_size": 2.2, "mean_absolute_difference_in_changes_between_members_as_percent_of_their_mean_size": 2.9}, "rev-vdW-DF2 against r²SCAN+rVV10": {"on_each_member's_sign": {"agree": 2, "disagree": 0}, "on_each_pair's_order": {"agree": 1, "disagree": 0}, "mean_difference": 0.26, "mean_absolute_difference_as_percent_of_the_mean_size": 14.4, "mean_absolute_difference_in_changes_between_members_as_percent_of_their_mean_size": 8.7}, "RPBE against r²SCAN+rVV10": {"on_each_member's_sign": {"agree": 2, "disagree": 0}, "on_each_pair's_order": {"agree": 1, "disagree": 0}, "mean_difference": 0.58, "mean_absolute_difference_as_percent_of_the_mean_size": 32.1, "mean_absolute_difference_in_changes_between_members_as_percent_of_their_mean_size": 8.7}}}, {"quantity": "the reaction energy, in eV", "methods_and_checks": ["Plane-wave PAW DFT on slabs in the DFT code, with no zero-point terms. A learned potential proposed the structures, r²SCAN+rVV10 converged them, and any other method is a single point on those. This sort of step missed our check against measurements. Against 3 measured activation energies of hydrides' and HCl's sticking on Si(001) and Ge(001), with zero-point terms added and the lowest of our mechanisms for each, r²SCAN+rVV10 was off by 0.33 eV on average (98% of their mean size), and too low in each. On the same structures the error was 0.26 eV (77%) in HSE06-D3(BJ), 0.21 eV (62%) in rev-vdW-DF2, 0.19 eV (57%) in RPBE. An apparent activation energy of sticking is only a rough measure of the saddle's energy from the gas. RPBE has no dispersion term, so can put a state that dispersion binds, as it does a large adsorbed molecule, far too high. The methods' agreement is therefore also counted without it."], "members": [{"member": "Ge, at the two atoms of one dimer (bare Ge and bare Ge)", "note": "Its own record lists a doubt. In its lowest product a fragment is also bonded to a further atom of the surface, and other members may have missed such a form.", "r²SCAN+rVV10": -1.66, "HSE06-D3(BJ)": -1.63, "rev-vdW-DF2": -1.33, "RPBE": -0.95}, {"member": "Si, at the two atoms of one dimer (bare Si and bare Si)", "note": "Its own record lists a doubt. In its lowest product a fragment is also bonded to a further atom of the surface, and other members may have missed such a form.", "r²SCAN+rVV10": -2.49, "HSE06-D3(BJ)": -2.39, "rev-vdW-DF2": -2.24, "RPBE": -1.83}], "agreement": {"margin": 0.03, "all methods but RPBE": {"on_each_member's_sign": {"agree": 2, "disagree": 0}, "on_each_pair's_order": {"agree": 1, "disagree": 0}}, "all methods": {"on_each_member's_sign": {"agree": 2, "disagree": 0}, "on_each_pair's_order": {"agree": 1, "disagree": 0}}, "HSE06-D3(BJ) against r²SCAN+rVV10": {"on_each_member's_sign": {"agree": 2, "disagree": 0}, "on_each_pair's_order": {"agree": 1, "disagree": 0}, "mean_difference": 0.065, "mean_absolute_difference_as_percent_of_the_mean_size": 3.1, "mean_absolute_difference_in_changes_between_members_as_percent_of_their_mean_size": 8.4}, "rev-vdW-DF2 against r²SCAN+rVV10": {"on_each_member's_sign": {"agree": 2, "disagree": 0}, "on_each_pair's_order": {"agree": 1, "disagree": 0}, "mean_difference": 0.29, "mean_absolute_difference_as_percent_of_the_mean_size": 14.0, "mean_absolute_difference_in_changes_between_members_as_percent_of_their_mean_size": 9.6}, "RPBE against r²SCAN+rVV10": {"on_each_member's_sign": {"agree": 2, "disagree": 0}, "on_each_pair's_order": {"agree": 1, "disagree": 0}, "mean_difference": 0.685, "mean_absolute_difference_as_percent_of_the_mean_size": 33.0, "mean_absolute_difference_in_changes_between_members_as_percent_of_their_mean_size": 6.0}}}]}